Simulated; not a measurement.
{"formula": "(NH4)4P4S8·2H2O", "space_group": "Pbam", "property": "Bader charges", "method": {"name": "r²SCAN+rVV10, with Bader's analysis of the density", "program": "our DFT code", "known_error": "In our tests on over 100 crystals, our DFT code's and VASP's mean charges of an element differed by 0.01 e in the median, and by about 0.3 e at most, in perchlorates, where our DFT code's match a calculation with all the electrons."}, "notes": ["Sites are numbered by element in the order of the structure's list, and are given only where an element's atoms differ by 0.05 e or more.", "A Bader charge is not an oxidation state: in a salt it's usually smaller, and in an alloy it also counts how the atoms share the space.", "Our own script averages the atoms' charges, and gives any maximum of the density on a bond between two like atoms of a non-metal or metalloid to those atoms.", "The remaining notes are on the crystal's structure and ground state.", "In a crystal of molecules, the gap in r²SCAN+rVV10 was typically 35 to 45% narrower than by G₀W₀ in our tests."], "values": {"mean_charges_e": {"N": -1.17, "H": 0.51, "P": 1.17, "O": -1.23, "S": -0.97}, "charges_of_unlike_sites_e": {"H1": 0.5, "H2": 0.52, "H3": 0.48, "H4": 0.49, "H5": 0.48, "H6": 0.6, "H7": 0.48}, "mean_basin_volumes_Å3": {"N": 15.4, "H": 2.9, "P": 13.3, "O": 20.5, "S": 33.6}}, "structure": {"cell": {"a": 8.143, "b": 14.008, "c": 8.645}, "sites": [["N", "4g", 0.1973, 0.1905, 0], ["N", "4h", 0.1151, 0.8415, 0.5], ["H", "4g", 0.0713, 0.1856, 0], ["H", "4g", 0.2382, 0.2607, 0], ["H", "4h", 0.2399, 0.8312, 0.5], ["H", "4h", 0.0918, 0.9133, 0.5], ["H", "8i", 0.065, 0.8088, 0.4044], ["H", "8i", 0.1843, 0.9105, 0.089], ["H", "8i", 0.2615, 0.655, 0.0967], ["P", "8i", 0.0808, 0.5675, 0.3661], ["O", "4g", 0.1498, 0.8729, 0], ["S", "8i", 0.0426, 0.3233, 0.2769], ["S", "8i", 0.1951, 0.0386, 0.2883]], "relaxed_in": "r²SCAN+rVV10", "starting_structure": "a measured one from the Crystallography Open Database"}, "ground_state": {"method": "r²SCAN+rVV10", "program": "our DFT code", "energy_above_hull_meV_per_atom": 14, "magnetic_order": "none"}, "notes_on_the_results": {"notes": ["The basins leave out 2% of the cell, where the density is under 0.001 electrons per bohr³."]}, "run_times": {"this_property": ["Our DFT code, r²SCAN+rVV10 single point with Bader charges (76 atoms, 48 k-points): 25 s on 16 vCPUs (AMD EPYC)."]}}